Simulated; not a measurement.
{"formula": "La3ONS2", "space_group": "C2/m", "property": "point defect", "of": {"defect": "O on S's site", "site": ["S", "4i", 0.2108, 0, 0.1552]}, "method": {"name": "DD-RSH-CAM supercell at one k-point, with the atoms held where r²SCAN left them after a search in PBEsol, and corrected for its size", "program": "VASP 6.6.1, with our DFT code for the band gap and the permittivities, and pydefect 0.10.1 for the correction"}, "notes": ["An electron that might trap itself beside it wasn't sought. Only the nearest neighbours are listed, so longer bonds may be left out.", "In our tests on nine oxides of Zn, Cd or main-group metals, DD-RSH-CAM's gap was always wider than the measured one, by 0.7 eV on average. So this gap may be too wide, and levels may lie nearer one edge or both than is given.", "The remaining notes are on the crystal's structure and ground state.", "The gap in r²SCAN is typically 20 to 30% too narrow, by our tests."], "caution": "Some of these results are doubtful; see the notes after them.", "structure": {"cell": {"a": 15.88, "b": 4.091, "c": 10.07, "beta": 97.78}, "sites": [["La", "4i", 0.0447, 0, 0.2696], ["La", "4i", 0.2014, 0, 0.6706], ["La", "4i", 0.3854, 0, 0.0481], ["O", "4i", 0.4663, 0, 0.8565], ["N", "4i", 0.1013, 0, 0.8105], ["S", "4i", 0.2108, 0, 0.1552], ["S", "4i", 0.369, 0, 0.5235]], "relaxed_in": "r²SCAN", "starting_structure": "a calculated one, made by putting other elements into a structure from the Materials Project or the Crystallography Open Database and relaxing it with the learned potential PET-OMat"}, "values": {"host_band_gap_eV": 3.42, "stable_charges": null, "transition_levels": [{"charges": "+1/0", "above_valence_band_eV": null, "below_conduction_band_eV": null}]}, "ground_state": {"method": "r²SCAN", "program": "our DFT code", "energy_above_hull_meV_per_atom": 4, "magnetic_order": "none"}, "notes_on_the_results": {"notes": ["Charges from +2 to −2 were calculated, in a supercell of 56 atoms whose images lie 10.0 Å apart. There, at one mean-value k-point, away from Γ, VASP relaxed 17 defect structures with PBEsol, and then, with r²SCAN, the best at each charge that the defect held. A relaxation stops, often at its first step in the second functional, once it is predicted to gain under 4 meV more in the first or 8 meV in the second, and that gain is counted. One that runs out of steps may have up to 50 meV left. The size correction (after Kumagai and Oba) uses a static permittivity of 15.0 to 19.7 by axis. Of two sites it is on the one that is lowest at a charge of 0, by 0.18 eV in PBEsol. Its other charges were started only there, and on another site its levels may differ.", "VASP then ran DD-RSH-CAM on two of the defect's structures and on the perfect cell, with the atoms held. Those are the states that were stable in r²SCAN or might become so, and the hybrid hasn't tested any other charge. The valence-band top is the perfect cell's highest level, moved by r²SCAN's step from its k-point to the true top, and the gap of 3.4 eV is DD-RSH-CAM's by our DFT code. DD-RSH-CAM's share of exact exchange falls from 100% at short range to 18% at long range, which is the inverse of the crystal's electronic permittivity, and is half way between at 0.4 Å.", "The study in r²SCAN has these doubts. A hole traps itself beside it by 0.40 eV, and in the perfect crystal by 0.29 eV, so the defect hardly binds it, and the energy and levels at a charge of +1 aren't counted. The hybrid ran only on its structures, so a level beside a charge of +1 isn't settled here either.", "As the Fermi level rises through the gap, the defect's charge seems to go from +1 to 0. (+1/0) isn't settled, and came out 0.91 eV above the valence-band top and 2.51 eV below the conduction-band bottom. No negative state was found to be stable in the gap.", "Counting from the valence-band top, the study from r²SCAN's energies, in HSE06's gap of 2.9 eV, has (+1/0) at 0.40 eV. That puts (+1/0) 2.53 eV below HSE06's conduction-band bottom. That study's energy at a charge of +1 isn't plain r²SCAN's, whose self-interaction tends to spread a carrier. The trapped hole's energy is taken from its orbital, as calculated in the same structure without that carrier. Not all of that study's levels are settled.", "At a charge of 0, it has 4 La at 2.33 to 3.27 Å and 2 O at 3.58 Å, where S had 6 La at 2.92 to 3.14 Å and 2 O at 3.47 Å (of which 2 La are now 3.69 Å away), and lies 0.6 Å off the site. At a charge of +1, with one unpaired electron and 72% of the atoms' spin on one N, it has 3 La at 2.38 to 2.48 Å and 2 O at 3.48 Å, where S had 6 La at 2.92 to 3.14 Å and 2 O at 3.47 Å (of which 3 La are now 3.48 to 3.71 Å away), and lies 0.7 Å off the site.", "With self-interaction taken out, the study in r²SCAN traps a hole 0.40 eV from the valence-band top, at a charge of +1. Methods can differ by half an eV or more on such a carrier, even on one structure.", "Much of the conduction-band bottom lies on La, whose 4f levels r²SCAN misplaces, so the defect's levels are less sure than usual."], "on_the_method": {"known_error": "This sort of defect wasn't checked systematically, but donors' levels deeper than 0.1 eV were 0.4 eV from measured ones on average, and anion vacancies' 0.2 eV."}}, "run_times": {"this_property": ["Our DFT code, r²SCAN DFPT permittivity and Born charges with their ground state (14 atoms, 60 k-points, further k-points of its own for the field's response): 32 s on 16 vCPUs (AMD EPYC).", "Our DFT code, RPA@r²SCAN dielectric matrix at one q-point with its ground state (14 atoms, 3 k-points, 1,352 empty bands, 150 eV screening cutoff): 25 s on 16 vCPUs (Intel Xeon).", "Our DFT code, DD-RSH-CAM single point (14 atoms, 36 k-points): 2.2 min on 16 vCPUs (Intel Xeon).", "Our DFT code, DD-RSH-CAM's screened stand-in single point with band energies (14 atoms, 36 k-points, bands at 3 k-points): 3.1 min on 16 vCPUs (Intel Xeon).", "Our DFT code, r²SCAN single point (14 atoms, 36 k-points): 15 s on 4 vCPUs (Intel Xeon).", "Our DFT code, HSE06 single point with band energies (14 atoms, 36 k-points, bands at 3 k-points): 3.4 min on 16 vCPUs (Intel Xeon).", "Our DFT code, r²SCAN single point with band energies (14 atoms, 60 k-points, bands at 4 k-points): 25 s on 4 vCPUs (Intel Xeon).", "Our DFT code, r²SCAN DFPT Γ-point phonons, permittivity and Born charges with their ground state (14 atoms, 60 k-points, further k-points of its own for the field's response): 52 s on 16 vCPUs (AMD EPYC).", "pydefect, finite-size charge corrections, 21 runs: 2 to 7 s each on 4 vCPUs, summing to 65 s.", "Its runs, timed or not, include those on the perfect crystal, and the semilocal search for the defect's structures."]}}